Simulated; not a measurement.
{"formula": "Ca2Ge", "space_group": "Pnma", "property": "relaxed structure and ground state", "method": {"name": "r²SCAN+rVV10", "program": "dft", "in_general": "The crystal is relaxed with density functional theory in a plane-wave PAW code, using r²SCAN+rVV10, with spin. That is r²SCAN, a meta-GGA functional, with the nonlocal rVV10 term for dispersion forces. DFT starts from a learned potential's guess (PET-MAD or PET-OMat) where that lies near the starting structure, and from the starting structure too where the guess goes far. A few collinear magnetic orders are tried wherever a moment survives, and the relaxation keeps the starting symmetry unless such an order lowers it. All this is at 0 K, for perfectly ordered crystals, without zero-point energy, spin–orbit coupling or a Hubbard U.", "caveats": ["This is the usual orthorhombic Ca₂Ge. A hexagonal structure has also been reported, whose bonds are implausible."]}, "values": {"volume_Å3_per_atom": 27.43, "density_g_per_cm3": 3.08, "formation_energy_eV_per_atom": -0.734, "cohesive_energy_eV_per_atom": 3.56, "band_gap_eV": 0.56, "least_direct_gap_eV": 0.56, "magnetic_order": "none"}, "structure": {"cell": {"a": 7.604, "b": 4.819, "c": 8.983}, "sites": [["Ca", "4c", 0.0188, 0.25, 0.1782], ["Ca", "4c", 0.1543, 0.25, 0.5757], ["Ge", "4c", 0.2534, 0.25, 0.8966]], "relaxed_in": "r²SCAN+rVV10", "starting_structure": "a calculated one from the Materials Project", "before_relaxation": {"space_group": "Pnma", "cell": {"a": 7.649, "b": 4.851, "c": 9.014}, "sites": [["Ca", "4c", 0.0182, 0.25, 0.1783], ["Ca", "4c", 0.1544, 0.25, 0.5762], ["Ge", "4c", 0.2535, 0.25, 0.8978]]}}, "notes_on_the_results": {"notes": ["Relaxed Ca₂Ge: space group Pnma, 12 atoms in the primitive cell, 27.43 Å³ per atom, 3.08 g/cm³", "Neighbours: Ca1 has 5 Ge (1 at 3.10, 2 at 3.25 and 2 at 3.56 Å) and 10 Ca at 3.53 to 4.02 Å. Ca2 has 4 Ge (3 at 2.98 and 1 at 3.06 Å) and 8 Ca at 3.53 to 3.72 Å. Ge has 9 Ca at 2.98 to 3.56 Å.", "Formation energy: −0.734 eV per atom, from fcc Ca (space group Fm-3m) and Ge (space group Fd-3m).", "Magnetism: no moments survive from a start with parallel spins.", "Band gap (r²SCAN+rVV10): 0.56 eV, direct, at Γ."]}, "run_times": {"this_calculation": ["r²SCAN+rVV10 single point, 2 runs (12 atoms): 17 s (120 k-points) and 21 s (45 k-points, spin-polarised) on 4 vCPUs (Intel Xeon).", "r²SCAN+rVV10 relaxation (12 atoms, 60 k-points, 5 steps): 5 s on 16 vCPUs (AMD EPYC).", "r²SCAN+rVV10 single point with band energies (12 atoms, 72 k-points, bands at 87 k-points): 7 s on 16 vCPUs (AMD EPYC).", "r²SCAN+rVV10 single point with band energies (12 atoms, 72 k-points, bands at 4 k-points): 12 s on 4 vCPUs (Intel Xeon).", "Together these used 6.5 vCPU-minutes."]}}